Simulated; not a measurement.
{"formula": "LaRhAg", "space_group": "Cmcm", "property": "optical response and colour of a metal", "method": {"name": "r²SCAN", "program": "dft", "known_error": "In our tests on 21 metals, its reflectance near 633 nm missed the measured one by 4 percentage points in the median, but by 19 to 28 in copper, TiN and AuAl₂, and in an earlier test by 38 in VN."}, "notes": ["The spectrum is that of independent particles, without local fields or spin–orbit coupling. The free electrons' damping isn't calculated, but taken as 0.1 eV. The transitions between bands are smeared by 0.1 eV, and their lifetimes, which would smooth peaks and dips, are left out.", "A reflectance is a flat surface's at normal incidence, and the colour is that of its mirror reflection in daylight. They and ε are means over polarisations. The film is free-standing and has that mean ε, and the sunlight is AM1.5G. The sphere is far smaller than the wavelength, and a value for a range is a mean over photon energy.", "r²SCAN puts the filled d bands of Ag too high, so any transitions from them begin too low, in a true metal by some tenths of an eV. r²SCAN misplaces the f levels of La, so the transitions from or to them are unreliable.", "The lowest plasmon is taken as the first energy at which ε₁ rises through zero with an ε₂ under 2, or under 5 if that zero is sharp. The strongest peak of energy loss can lie far higher. Over 8 eV ε₁ often grazes zero, so the plasmon can be many eV wide, and another zero could have counted. Its energy hasn't been tested against measurement."], "structure": {"cell": {"a": 3.845, "b": 17.744, "c": 3.929}, "sites": [["La", "4c", 0, 0.099, 0.25], ["Rh", "4c", 0, 0.4462, 0.25], ["Ag", "4c", 0, 0.2842, 0.25]], "relaxed_in": "r²SCAN", "starting_structure": "a calculated one from the Alexandria database"}, "values": {"unscreened_plasma_energy_of_free_electrons_eV": 3.39, "least_unscreened_plasma_energy_over_polarisations_eV": 2.7, "polarisation_of_plasmon_and_onset": "along c", "lowest_plasmon_eV": 10.95, "interband_onset_eV": null, "reflectance_percent": {"450 nm": 48, "550 nm": 48, "633 nm": 54, "650 nm": 55}, "permittivity_at_633_nm": {"ε1": -1.6, "ε2": 19}, "interband_ε2": {"0.5 eV": 45, "0.75 eV": 40, "1 eV": 35, "1.25 eV": 31, "1.5 eV": 24, "2 eV": 18, "3 eV": 14, "5 eV": 8.0}, "plasmonic_quality_−ε1/ε2_at_633_nm": 0.09, "colour_CIELAB": {"L*": 76, "a*": 4, "b*": 1, "C*": 4}, "sunlight_absorbed_by_an_opaque_piece_percent": 44, "daylight_through_a_10_nm_film_percent": 28, "width_of_hyperbolic_range_eV": 0.0, "absorption_of_a_small_sphere_in_water_um2_per_um3": {"400 to 700 nm": 15, "700 to 1350 nm": 5.3}, "mean_interband_ε2_from_800_to_2500_nm": 35}, "ground_state": {"method": "r²SCAN", "program": "dft", "energy_above_hull_meV_per_atom": 57, "magnetic_order": "none"}, "notes_on_the_results": {"notes": ["The free electrons' plasma energy is 3.39 eV (3.2 along a, 2.7 along b and 4.1 along c). The plasmon is given for light polarised along c, where the crystal conducts best. That polarisation's ε₁ first rises through zero at 0.78 eV, but with an ε₂ of 46 that is too damped to count as a plasmon. The lowest zero that is sharp, or has little loss, is the plasmon at 10.95 eV.", "For light polarised along c, the ε₂ of the transitions between bands is already over 1 at 0.3 eV, the lowest energy that is looked at, so no onset is given. A clear window, in which it stays under 1 just above the plasmon, is looked for only where the plasmon lies under 5 eV.", "At 633 nm, by axis, ε is −0.33 + 24i along a, 1.1 + 14i along b and −5.6 + 18i along c. Depending on the polarisation, it reflects 57% along a, 46% along b and 59% along c, a contrast of 13 points.", "The absorption of a small sphere of it in water has no strong, clear peak between 0.5 and 5 eV, but rises to 65 μm² per μm³ by 5 eV. The sphere's plasmon needs ε₁ near −3.5 and a small ε₂.", "From 1.28 eV to 3.39 eV, ε₁ is negative for one polarisation and positive for another, and that is the widest of several such stretches. But to count as hyperbolic it has to be larger in size than ε₂ in both, and no such range is 0.05 eV wide. Within that stretch it comes nearest at 2.93 eV, where ε is −5.5 + 17i along a, 5.3 + 16i along b and −0.21 + 12i along c."]}, "run_times": {"this_property": ["r²SCAN single point with independent-particle optics (6 atoms, 432 k-points, 121 bands, k·p interpolation between the k-points): 1.7 min on 4 vCPUs (AMD EPYC)."]}}